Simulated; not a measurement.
{"formula": "CrGe", "space_group": "P2_13", "property": "dilute substitutional solute", "of": {"solute": "B", "on_the_site_of": "Ge"}, "method": {"name": "r²SCAN supercell, relaxed in a fixed cell and corrected for its strain", "program": "dft", "known_error": "In pure non-magnetic metals, plain r²SCAN missed 22 measured heats of solution by 0.13 eV on average and up to 0.5, 32 changes of volume by 0.6 Å³ and up to 3.8, with transition metals' the worst, and 18 bindings with a vacancy by 0.07 eV and up to 0.2, and all three heats at saturation were 0.3 to 0.7 eV too high; no compound was checked; no magnet was checked in this functional."}, "notes": ["One atom of B took the place of one of Ge in an antiferromagnetic supercell of 64 atoms that repeats every 9.8 Å, and the atoms were relaxed in the fixed cell.", "The remaining notes are on the crystal's structure and ground state.", "r²SCAN puts the magnetic metals Cr, Fe and Co too low in energy beside many of their compounds, so one that has been made can seem unstable, most of all where that element is among its competing phases.", "A non-collinear magnetic order, of which none was calculated, may be lower.", "r²SCAN can give a metal moments that are too large, or that the real one lacks, and can choose the wrong order.", "r²SCAN's large moments on Cr made several metals' volumes over 5% too large in our tests."], "caution": "The crystal's structure or ground state is in some doubt; see the notes after the results.", "values": {"replaces": "Ge", "heat_of_solution_from_its_element_eV": 1.3, "chemical_potential_of_the_replaced_atom_for_that_heat_from_its_element_eV": 0.0, "heat_of_solution_at_saturation_eV": 2.13, "change_of_volume_Å3_per_solute_atom": -11.8}, "structure": {"cell": {"a": 4.895}, "sites": [["Cr", "4a", 0.1128, 0.1128, 0.1128], ["Ge", "4a", 0.4039, 0.4039, 0.4039]], "relaxed_in": "r²SCAN", "starting_structure": "a calculated one from the Materials Project"}, "ground_state": {"method": "r²SCAN", "program": "dft", "energy_above_hull_meV_per_atom": 69, "magnetic_order": "antiferromagnetic"}, "notes_on_the_results": {"notes": ["Its heat of solution on Ge is 1.30 eV, counted from α-rhombohedral B (space group R-3m). By these energies the host lies above a mixture of other phases, and so can't grow in equilibrium. The conditions that those would set stand in for its growth, with a chemical potential, counted from the element at 0 K, of 0.00 eV for Ge. At saturation the heat on Ge is 2.13 eV, with chemical potentials, counted from the elements at 0 K, of −0.83 eV for B and 0.00 eV for Ge, in equilibrium with elemental Ge, solid Cr₅Ge₃ from the Materials Project and solid CrB from the Materials Project. The higher the heat at saturation, the less dissolves there. The other elements' sites weren't calculated, and may be cheaper. The host lies 69 meV per atom above its competing phases of other formulas, and is taken as level with them for the chemical potentials, which is a convention: setting them by the host and some of those phases could move a heat by many times that much.", "Relaxing moves the nearest atoms: 7 Cr by 0.06 to 0.25 Å inwards; 2 Ge by 0.02 Å inwards. The B ends 0.29 Å off the site, and as nearest neighbours has 7 Cr at 2.21 to 2.96 Å and 3 Ge at 2.70 to 2.95 Å. By the cell's stress and the host's bulk modulus, each atom of B would shrink the crystal by 11.8 Å³, or 81% of a mean atom's volume. For the fixed cell's strain, 0.02 eV has been taken off its energy there. For a large misfit, larger cells changed the heats by up to 0.2 eV in our three tests, and may change them by more. The B has next to no moment.", "No site between the atoms was calculated, and B usually prefers one in a metal. The cell was relaxed again after the B had been pushed 0.3 Å off its place, so that no symmetry could hold it. That gained no more than 0.02 eV. A lower form may still have been missed. Zero-point motion and the entropy of vibrations are left out.", "The remaining notes are on the crystal's structure and ground state.", "In its magnetic order, a distortion strains the crystal by up to 0.4% and shifts atoms by up to 0.07 Å, which is averaged out in the structure that is given."]}, "run_times": {"this_property": ["Choice of a supercell: 3 s on 16 vCPUs (Intel Xeon).", "r²SCAN single point (8 atoms, 1,536 k-points, spin-polarised): 58 s on 16 vCPUs (AMD EPYC).", "r²SCAN single point, 3 runs (spin-polarised): from 46 s (8 atoms, 1,536 k-points) to 12 min (64 atoms, 192 k-points) on 16 vCPUs (AMD EPYC), summing to 13 min.", "r²SCAN relaxation in a fixed cell, 3 runs (64 atoms, 3×3×3 k-mesh, spin-polarised): from 3.9 min (5 steps) to 8.1 min (10 steps) on 16 vCPUs (AMD EPYC), summing to 18 min.", "Together these used 8.7 vCPU-hours.", "Its runs, timed or not, include those on the perfect crystal, but not any shared ones behind its elements' energies and its competing phases."]}}